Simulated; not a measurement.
{"formula": "BiScS2", "space_group": "C2/c", "property": "lattice thermal conductivity", "of": {"temperature_K": 300}, "method": {"name": "harmonic phonons by finite displacements in r²SCAN+rVV10", "program": "Our DFT code for the forces and phonopy 4.13 for the interpolation, with our own scripts for the force constants and sums", "known_error": "In our tests of r²SCAN, 11 of 136 crystals with a measured structure had an imaginary mode, and in 7 crystals whose lowest mode was at 20i to 73i cm⁻¹, VASP's lay within 9 cm⁻¹ of it."}, "notes": ["The electrons are smeared by 0.15 eV, which weakens any anomaly that comes from the Fermi surface.", "In a metal an imaginary mode can depend on the functional: in our test on a compound without moments, one of about 70i cm⁻¹ in r²SCAN was a real 75 in PBEsol.", "The k-points can move a metal's low modes far: in our tests a denser mesh raised one by half in one metal, and made a large imaginary one real in another.", "Wavevectors q are in the reciprocal axes of the conventional cell.", "The vibrations are calculated without spin–orbit coupling, which can shift them with such heavy atoms."], "caution": "Some of these results are doubtful; see the notes after them.", "values": {"conductivity_W_per_m_K": null}, "structure": {"cell": {"a": 16.908, "b": 3.656, "c": 6.368, "beta": 97.27}, "sites": [["Bi", "4e", 0, 0.1845, 0.25], ["Sc", "4c", 0.25, 0.25, 0], ["S", "8f", 0.1648, 0.247, 0.304]], "relaxed_in": "r²SCAN+rVV10", "starting_structure": "a calculated one from the Alexandria database"}, "ground_state": {"method": "r²SCAN+rVV10", "program": "our DFT code", "energy_above_hull_meV_per_atom": 42, "magnetic_order": "none"}, "notes_on_the_results": {"notes": ["No conductivity was calculated, since the Boltzmann equation needs every phonon to be real.", "The imaginary modes weren't calculated again with more k-points, although too few can make one where the bands are steep.", "There are imaginary modes at 2 of the 6 wavevectors that were calculated. The lowest calculated mode is 46i cm⁻¹ at q = (1/2, 1/2, 1/2). It has 99% of its kinetic energy on Bi. Bi moves furthest. So the crystal, as calculated, would distort at 0 K, unless zero-point motion prevents it. Heat can make such a structure stable, which harmonic phonons can't show."]}, "run_times": {"this_property": ["Our DFT code, r²SCAN+rVV10 single point, 65 runs: from 24 s (8 atoms, 512 k-points) to 98 s (16 atoms, 256 k-points) on 16 vCPUs (AMD EPYC), summing to 54 min.", "phonopy, phonon spectrum and thermal properties from given force constants (8 atoms): 1 s on 4 vCPUs (Intel Xeon).", "phonopy, phonon density of states from given force constants (8 atoms): 1 s on 4 vCPUs (Intel Xeon).", "Together these used 14 vCPU-hours."]}}